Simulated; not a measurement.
{"formula": "CaHfGe2O7", "space_group": "C2", "property": "second-order optical susceptibility", "method": {"name": "r²SCAN perturbation theory to third order, for the electrons at low frequency with the ions held", "program": "The DFT code, with our own scripts for the figures over directions", "known_error": "In our tests on 17 crystals with gaps over 1.5 eV in r²SCAN, a main entry was typically 15% from the one measured with infrared light and at worst 3 times it, in NaNO₂, and small entries were far rougher."}, "notes": ["The response has local fields but no excitons, and keeps r²SCAN's own gap, which is about 4.7 eV on its k-mesh, though a mesh can miss the band edges.", "d is half of χ⁽²⁾, in Voigt's notation with x along a, y along b and z normal to both. Symmetry, and Kleinman's at low frequency, gives the entries that aren't listed, and all change sign in the inverted crystal.", "A powder's d is Kurtz and Perry's root mean square over orientations, which ignores phase matching. The largest d is a size, without its sign.", "Miller's ratio is the powder's d over the cube of the mean linear susceptibility.", "The values leave out spin–orbit coupling.", "The remaining notes are on the crystal's structure and ground state.", "The gap in r²SCAN is typically 20 to 30% too narrow, by our tests."], "values": {"powder_d_pm_per_V": 0.77, "largest_d_with_pump_and_harmonic_polarised_alike_pm_per_V": 1.09, "light_polarised_for_that_d": "at θ = 74° from z and φ = 38° from x", "d_pm_per_V": {"d16": -0.71, "d23": 0.69, "d14": -0.58, "d22": -0.17}, "refractive_indices_for_light_polarised": {"at θ = 30° from z and φ = 180° from x": 1.816, "along b": 1.832, "at θ = 60° from z and φ = 0° from x": 1.85}, "miller_ratio_pm_per_V": 0.059}, "structure": {"cell": {"a": 6.995, "b": 8.765, "c": 4.871, "beta": 101.55}, "sites": [["Ca", "2a", 0, 0, 0], ["Hf", "2a", 0, 0.6055, 0], ["Ge", "4c", 0.2196, 0.2814, 0.42], ["O", "2b", 0, 0.2098, 0.5], ["O", "4c", 0.1109, 0.7907, 0.2673], ["O", "4c", 0.1874, 0.4514, 0.2303], ["O", "4c", 0.2299, 0.6336, 0.7959]], "relaxed_in": "r²SCAN", "starting_structure": "a calculated one from the Open Quantum Materials Database"}, "ground_state": {"method": "r²SCAN", "program": "dft", "energy_above_hull_meV_per_atom": 0, "magnetic_order": "none"}, "run_times": {"this_property": ["r²SCAN DFPT Raman tensors and χ⁽²⁾ with their ground state (11 atoms, 36 k-points, 80-point k-mesh for the density and further k-points of its own for the field's response): 30 s on 16 vCPUs (AMD EPYC)."]}}